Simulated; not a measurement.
{"formula": "C5HF4N", "space_group": "Pnma", "property": "spin–orbit splittings at the band edges", "method": {"name": "r²SCAN with spin–orbit coupling", "program": "dft", "known_error": "In our tests on 11 semiconductors with no atom heavier than tellurium, r²SCAN's split-off energies were typically 5% under the measured ones (in Carrier and Wei, arXiv:cond-mat/0403409), while its gaps are usually too narrow, and its spin splittings have had only one test against measurement (Sakano et al., arXiv:1205.3005)."}, "notes": ["The bands, and so the gap, were made self-consistent with spin–orbit coupling, with no atom moved.", "The crystal has an inversion, which with time reversal keeps every level twofold, so no band's spins are split.", "The remaining notes are on the crystal's structure and ground state.", "In a crystal of molecules, the gap in r²SCAN+rVV10 was typically 35 to 45% narrower than by G₀W₀ in our tests."], "structure": {"cell": {"a": 6.477, "b": 7.571, "c": 9.935}, "sites": [["C", "4c", 0.2082, 0.25, 0.0119], ["C", "8d", 0.1048, 0.602, 0.3389], ["C", "8d", 0.2286, 0.5943, 0.4525], ["H", "4c", 0.1115, 0.25, 0.1005], ["N", "4c", 0.4563, 0.25, 0.7842], ["F", "8d", 0.0396, 0.0481, 0.2821], ["F", "8d", 0.215, 0.562, 1.0031]], "relaxed_in": "r²SCAN+rVV10", "starting_structure": "a measured one from the Crystallography Open Database"}, "values": {"r²SCAN_gap_without_the_coupling_eV": 3.95, "r²SCAN_gap_with_the_coupling_eV": 3.95, "valence_top_at": "Γ", "conduction_bottom_at": "Γ", "valence_spin_splitting_meV": 0, "valence_spin_splitting_coefficient_α_eV_Å": 0, "conduction_spin_splitting_meV": 0, "conduction_spin_splitting_coefficient_α_eV_Å": 0}, "ground_state": {"method": "r²SCAN+rVV10", "program": "dft", "energy_above_hull_meV_per_atom": 287, "magnetic_order": "none"}, "notes_on_the_results": {"notes": ["Without the coupling, neither edge is a threefold level that lies clear of the other bands, so no split-off energy is given.", "The remaining notes are on the crystal's structure and ground state.", "Its volume ends 7% smaller than in the measured structure from which it began. The calculation leaves out thermal and zero-point expansion."]}, "run_times": {"this_property": ["r²SCAN single point (44 atoms, 24 k-points): 12 s on 4 vCPUs (AMD EPYC).", "r²SCAN single point (44 atoms, 80 k-points): 11 s on 16 vCPUs (AMD EPYC).", "r²SCAN single point with band energies, 2 runs (44 atoms, 24 k-points): 7 s (bands at 4 k-points) and 14 s (bands at 57 k-points) on 16 vCPUs (AMD EPYC).", "r²SCAN+SOC single point with band energies (44 atoms, 24 k-points, with a search for the band edges over many further k-points): 19 s on 16 vCPUs (AMD EPYC).", "Together these used 14 vCPU-minutes."]}}